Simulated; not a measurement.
{"formula": "NiMnN2", "space_group": "I-42d", "property": "relaxed structure and formation energy", "method": {"name": "r²SCAN", "program": "dft", "known_error": "On magnetic metals in our tests, it missed measured formation enthalpies by 0.08 eV per atom and volumes by 2% on average. Its competing phases and elements may have used any of our builds. Put on one zero, their energies agreed within 0.13 meV per atom in nine of ten, but about one magnetic run in fifty ended in another state."}, "notes": ["A learned potential took the relaxation's first steps, and DFT finished it. No distortion of lower symmetry was looked for, except any that an order of spins or orbitals brings, so the crystal may be unstable against one.", "The hull is built from a list of measured and predicted phases of these elements, in the same method. Most of those were relaxed by a learned potential and then loosely by DFT, which in a few left the potential's cell as it was.", "In our tests the cohesive energies of 22 transition metals missed by 0.4 eV per atom on average, and a compound carries its elements' errors in proportion.", "The states at the Fermi level are averaged over about 0.1 eV.", "r²SCAN can give a metal moments that are too large, or that the real one lacks, and can choose the wrong order."], "structure": {"cell": {"a": 4.342, "c": 8.691}, "sites": [["Ni", "4a", 0, 0, 0], ["Mn", "4b", 0, 0, 0.5], ["N", "8d", 0.2656, 0.25, 0.125]], "relaxed_in": "r²SCAN", "before_relaxation": {"source": "a calculated one from the Alexandria database", "space_group": "I-42d", "cell": {"a": 4.307, "c": 8.532}, "sites": [["Ni", "4a", 0, 0, 0], ["Mn", "4b", 0, 0, 0.5], ["N", "8d", 0.2733, 0.25, 0.125]]}}, "values": {"formation_energy_eV_per_atom": -0.161, "energy_above_hull_meV_per_atom": 139, "cohesive_energy_eV_per_atom": 4.53, "band_gap_eV": 0.0, "states_at_fermi_level_per_eV_per_atom": 0.38, "unenhanced_sommerfeld_coefficient_mJ_per_K2_per_mol_of_atoms": 0.89, "density_g_per_cm3": 5.74, "volume_Å3_per_atom": 10.24, "magnetic_order": "ferrimagnetic", "kind_of_order_is_decided_in_this_method": true, "net_moment_μB_per_formula_unit": 0.99, "dimensions_of_bonding": 3, "is_polar": false, "nearest_neighbours_Å": {"Mn–N": 1.84, "Ni–N": 1.92}, "neighbours": {"Ni": "4 N at 1.92 Å [NiN₄ tetrahedron]", "Mn": "4 N at 1.84 Å, 8 Ni at 3.07 Å and 4 Mn at 3.07 Å [MnN₄ tetrahedron]", "N": "2 Mn at 1.84 Å and 2 Ni at 1.92 Å"}, "shortest_distances_of_other_pairs_Å": {"Ni–Ni": 3.07}, "lowest_mixture_of_other_formulas": [{"formula": "NiMn2N2", "space_group": "I4/mmm", "share_of_atoms": 0.625, "formation_energy_eV_per_atom": -0.473, "structure_is_from": "the Materials Project"}, {"formula": "N2", "space_group": "Pa-3", "share_of_atoms": 0.25, "formation_energy_eV_per_atom": -0.016, "structure_is_from": "the Materials Project"}, {"formula": "Ni", "share_of_atoms": 0.125}], "energy_above_that_mixture_meV_per_atom": 139}, "notes_on_the_results": {"notes": ["Through its 4 N, Ni shares corners with 4 Ni (Ni–N–Ni 106°) and 8 Mn. Through its 4 N, Mn shares corners with 8 Ni and 4 Mn (Mn–N–Mn 113°).", "The formation energy is relative to ferromagnetic fcc Ni, antiferromagnetic δ-Mn (lower in r²SCAN than its usual form) and N₂ molecules.", "Another structure of this formula, one built by analogy with a form of CoMnN₂, in space group R3m, lies 39 meV per atom above the crystal."]}, "run_times": {"relaxation_and_ground_state": ["The learned potential PET-OMat, first guess at the structure, which DFT may not use (8 atoms): 9 s on 4 vCPUs (Intel Xeon).", "r²SCAN single point, 3 runs (8 atoms, spin-polarised): from 2.0 min (128 k-points) to 4.6 min (392 k-points, light settings) on 4 vCPUs (Intel Xeon), summing to 11 min.", "r²SCAN relaxation, 2 runs (spin-polarised): 8 s (8 atoms, 432 k-points, 7 steps) and 22 s (16 atoms, 216 k-points, 8 steps) on 16 vCPUs (AMD EPYC).", "r²SCAN single point, 14 runs (8 atoms): from 9 s (400 k-points, light settings) to 57 s (400 k-points, spin-polarised, light settings) on 4 vCPUs (Intel Xeon), summing to 6.5 min.", "r²SCAN single point, 9 runs (16 atoms, spin-polarised): from 6 s (196 k-points, light settings) to 45 s (512 k-points) on 16 vCPUs, summing to 2.4 min.", "r²SCAN single point with band energies (8 atoms, 1,024 k-points, bands at 307 k-points, spin-polarised): 16 s on 16 vCPUs (AMD EPYC).", "r²SCAN single point with band energies (8 atoms, 1,024 k-points, bands at 11 k-points, spin-polarised): 25 s on 4 vCPUs (AMD EPYC).", "Together these used 2.0 vCPU-hours."]}}